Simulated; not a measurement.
{"formula": "Pd5Cu2Au5", "space_group": "C2/m", "property": "optical response and colour of a metal", "method": {"name": "r²SCAN", "program": "dft", "known_error": "In our tests on 21 metals, its reflectance near 633 nm missed the measured one by 4 percentage points in the median, but by 19 to 28 in copper, TiN and AuAl₂, and in an earlier test by 38 in VN."}, "notes": ["The spectrum is that of independent particles, without local fields or spin–orbit coupling. The free electrons' damping isn't calculated, but taken as 0.1 eV. The transitions between bands are smeared by 0.1 eV, and their lifetimes, which would smooth peaks and dips, are left out.", "A reflectance is a flat surface's at normal incidence, and the colour is that of its mirror reflection in daylight. They and ε are means over polarisations. The film is free-standing and has that mean ε, and the sunlight is AM1.5G. The sphere is far smaller than the wavelength, and a value for a range is a mean over photon energy.", "r²SCAN puts the filled d bands of Au too high, so any transitions from them begin too low, in a true metal by some tenths of an eV.", "The lowest plasmon is taken as the first energy at which ε₁ rises through zero with an ε₂ under 2, or under 5 if that zero is sharp."], "values": {"unscreened_plasma_energy_of_free_electrons_eV": 5.65, "least_unscreened_plasma_energy_over_polarisations_eV": 5.29, "polarisation_of_plasmon_and_onset": "in the direction in which the crystal conducts best", "lowest_plasmon_eV": null, "interband_onset_eV": null, "reflectance_percent": {"450 nm": 53, "550 nm": 59, "633 nm": 63, "650 nm": 63}, "permittivity_at_633_nm": {"ε1": -8.6, "ε2": 17}, "interband_ε2": {"0.5 eV": 57, "0.75 eV": 34, "1 eV": 31, "1.25 eV": 27, "1.5 eV": 22, "2 eV": 16, "3 eV": 10, "5 eV": 5.1}, "plasmonic_quality_−ε1/ε2_at_633_nm": 0.51, "colour_CIELAB": {"L*": 81, "a*": 1, "b*": 6, "C*": 6}, "sunlight_absorbed_by_an_opaque_piece_percent": 34, "daylight_through_a_10_nm_film_percent": 28, "width_of_hyperbolic_range_eV": 0.0, "absorption_of_a_small_sphere_in_water_um2_per_um3": {"400 to 700 nm": 20, "700 to 1350 nm": 4.8}, "mean_interband_ε2_from_800_to_2500_nm": 31}, "structure": {"cell": {"a": 11.872, "b": 3.936, "c": 8.882, "beta": 116.54}, "sites": [["Pd", "2a", 0, 0, 0], ["Pd", "4i", 0.165, 0, 0.501], ["Pd", "4i", 0.2541, 0, 0.2516], ["Cu", "4i", 0.0831, 0, 0.7469], ["Au", "2d", 0, 0.5, 0.5], ["Au", "4i", 0.3334, 0, 0.0014], ["Au", "4i", 0.4169, 0, 0.7474]], "relaxed_in": "r²SCAN", "starting_structure": "a calculated one from the Alexandria database"}, "ground_state": {"method": "r²SCAN", "program": "dft", "energy_above_hull_meV_per_atom": 25, "magnetic_order": "none"}, "notes_on_the_results": {"notes": ["The free electrons' plasma energy is 5.65 eV (6.0 along a, 5.6 along b and 5.3 perpendicular to the ab plane). The plasmon is given for light polarised in the direction in which the crystal conducts best. That polarisation's ε₁ first rises through zero at 6.63 eV, but with an ε₂ of 3.6 that is too damped to count as a plasmon. With such a loss a zero counts only if its width is under a fifth of its energy, and this one's width is more than that energy. That polarisation has no plasmon up to 24 eV.", "For light polarised in the direction in which the crystal conducts best, the ε₂ of the transitions between bands is already over 1 at 0.3 eV, the lowest energy that is looked at, so no onset is given.", "The absorption of a small sphere of it in water has no strong, clear peak between 0.5 and 5 eV, but rises to 85 μm² per μm³ by 5 eV. The sphere's plasmon needs ε₁ near −3.5 and a small ε₂.", "From 6.14 eV to 6.92 eV, ε₁ is negative for one polarisation and positive for another. But to count as hyperbolic it has to be larger in size than ε₂ in both, and no such range is 0.05 eV wide. Within that stretch it comes nearest at 6.51 eV, where ε is −0.16 + 3.8i at 22° from c and 0.16 + 3.9i along b.", "The remaining notes are on the crystal's structure and ground state.", "Another structure of this formula, one from Alexandria in space group C2/m too but with its atoms arranged differently, lies 8 meV per atom below the crystal."]}, "run_times": {"this_property": ["r²SCAN single point with independent-particle optics (12 atoms, 400 k-points, 195 bands, k·p interpolation between the k-points): 3.0 min on 16 vCPUs (Intel Xeon)."]}}